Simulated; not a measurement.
{"formula": "Zr6RuSn2", "space_group": "P-62m", "property": "optical response and colour of a metal", "method": {"name": "r²SCAN", "program": "dft", "known_error": "In our tests on 21 metals, its reflectance near 633 nm missed the measured one by 4 percentage points in the median, but by 19 to 28 in copper, TiN and AuAl₂, and in an earlier test by 38 in VN."}, "notes": ["The spectrum is that of independent particles, without local fields or spin–orbit coupling. The free electrons' damping isn't calculated, but taken as 0.1 eV. The transitions between bands are smeared by 0.1 eV, and their lifetimes, which would smooth peaks and dips, are left out.", "A reflectance is a flat surface's at normal incidence, and the colour is that of its mirror reflection in daylight. They and ε are means over polarisations. The film is free-standing and has that mean ε, and the sunlight is AM1.5G. The sphere is far smaller than the wavelength, and a value for a range is a mean over photon energy.", "The lowest plasmon is taken as the first energy at which ε₁ rises through zero with an ε₂ under 2, or under 5 if that zero is sharp. The strongest peak of energy loss can lie far higher. Over 8 eV ε₁ often grazes zero, so the plasmon can be many eV wide, and another zero could have counted. Its energy hasn't been tested against measurement."], "structure": {"cell": {"a": 8.068, "c": 3.492}, "sites": [["Zr", "3f", 0.3979, 0, 0], ["Zr", "3g", 0.7512, 0, 0.5], ["Ru", "1a", 0, 0, 0], ["Sn", "2d", "1/3", "2/3", 0.5]], "relaxed_in": "r²SCAN", "starting_structure": "a calculated one from the Alexandria database"}, "values": {"unscreened_plasma_energy_of_free_electrons_eV": 3.67, "least_unscreened_plasma_energy_over_polarisations_eV": 2.33, "polarisation_of_plasmon_and_onset": "along c", "lowest_plasmon_eV": 16.4, "interband_onset_eV": null, "reflectance_percent": {"450 nm": 49, "550 nm": 48, "633 nm": 55, "650 nm": 55}, "permittivity_at_633_nm": {"ε1": -0.17, "ε2": 20}, "interband_ε2": {"0.5 eV": 44, "0.75 eV": 38, "1 eV": 31, "1.25 eV": 28, "1.5 eV": 23, "2 eV": 19, "3 eV": 14, "5 eV": 9.7}, "plasmonic_quality_−ε1/ε2_at_633_nm": 0.01, "colour_CIELAB": {"L*": 76, "a*": 5, "b*": 1, "C*": 5}, "sunlight_absorbed_by_an_opaque_piece_percent": 44, "daylight_through_a_10_nm_film_percent": 27, "width_of_hyperbolic_range_eV": 0.0, "absorption_of_a_small_sphere_in_water_um2_per_um3": {"400 to 700 nm": 15, "700 to 1350 nm": 5.3}, "mean_interband_ε2_from_800_to_2500_nm": 32}, "ground_state": {"method": "r²SCAN", "program": "dft", "energy_above_hull_meV_per_atom": 29, "magnetic_order": "none"}, "notes_on_the_results": {"notes": ["The free electrons' plasma energy is 3.67 eV (2.3 across c and 5.4 along c). The plasmon is given for light polarised along c, where the crystal conducts best. That polarisation's ε₁ first rises through zero at 2.29 eV, but with an ε₂ of 13 that is too damped to count as a plasmon. The lowest zero that is sharp, or has little loss, is the plasmon at 16.40 eV.", "For light polarised along c, the ε₂ of the transitions between bands is already over 1 at 0.3 eV, the lowest energy that is looked at, so no onset is given. A clear window, in which it stays under 1 just above the plasmon, is looked for only where the plasmon lies under 5 eV.", "At 633 nm, by axis, ε is 3.5 + 21i across c and −7.5 + 18i along c. Depending on the polarisation, it reflects 52% across c and 61% along c, a contrast of 9 points.", "The absorption of a small sphere of it in water has no strong, clear peak between 0.5 and 5 eV, but rises to 56 μm² per μm³ by 5 eV. The sphere's plasmon needs ε₁ near −3.5 and a small ε₂.", "From 0.80 eV to 2.28 eV, ε₁ is negative for one polarisation and positive for another, and that is the widest of several such stretches. But to count as hyperbolic it has to be larger in size than ε₂ in both, and no such range is 0.05 eV wide. Within that stretch it comes nearest at 1.76 eV, where ε is 5.6 + 20i across c and −6.4 + 20i along c."]}, "run_times": {"this_property": ["r²SCAN single point with independent-particle optics (9 atoms, 468 k-points, 152 bands, k·p interpolation between the k-points): 97 s on 4 vCPUs (AMD EPYC)."]}}